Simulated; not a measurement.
{"formula": "ZrTiCS", "space_group": "P-6m2", "property": "electric field gradients and quadrupole couplings", "method": {"name": "r²SCAN", "program": "dft", "known_error": "In our tests on 74 crystals, 83 quadrupole couplings of various elements lay typically 10% from the measured ones, and within 25% four times in five, though small ones can be far off."}, "notes": ["The gradients are for atoms at rest. Vzz is the tensor's principal value of largest size. A coupling is the size of eQVzz/h, for the isotope's tabulated quadrupole moment Q (Stone, IAEA, INDC(NDS)-0833, 2021). A site's number counts its element's sites in the structure's order."], "caution": "Some of these results are doubtful; see the notes after them.", "values": {"sites": {"Zr": {"Vzz_1e21_V_per_m2": 0.82, "asymmetry": 0.0, "isotope": "91Zr", "quadrupole_coupling_size_MHz": 3.51, "highest_NQR_line_MHz": 1.05}, "Ti": {"Vzz_1e21_V_per_m2": 0.29, "asymmetry": 0.0, "Vzz_axis": "along c", "isotope": "49Ti", "quadrupole_coupling_size_MHz": 1.71, "highest_NQR_line_MHz": 0.367}, "C": {"Vzz_1e21_V_per_m2": 0.46, "asymmetry": 0.0}, "S1": {"Vzz_1e21_V_per_m2": 1.24, "asymmetry": 0.0, "isotope": "33S", "quadrupole_coupling_size_MHz": 2.08, "highest_NQR_line_MHz": 1.04}, "S2": {"Vzz_1e21_V_per_m2": 3.5, "asymmetry": 0.0, "isotope": "33S", "quadrupole_coupling_size_MHz": 5.88, "highest_NQR_line_MHz": 2.94}}}, "structure": {"cell": {"a": 3.322, "c": 11.712}, "sites": [["Zr", "2g", 0, 0, 0.342], ["Ti", "2h", "1/3", "2/3", 0.1424], ["C", "2i", "2/3", "1/3", 0.2335], ["S", "1a", 0, 0, 0], ["S", "1d", "1/3", "2/3", 0.5]], "relaxed_in": "r²SCAN", "starting_structure": "a calculated one from the Open Quantum Materials Database"}, "ground_state": {"method": "r²SCAN", "program": "dft", "energy_above_hull_meV_per_atom": 35, "magnetic_order": "none"}, "notes_on_the_results": {"notes": ["At Zr, C, S1 and S2, a coarser mesh of k-points may change the gradient by up to a quarter, or by 0.04 × 10²¹ V/m² where it is small."]}, "run_times": {"this_property": ["r²SCAN single point with electric field gradients (8 atoms, 4,375 k-points): 7 s on 16 vCPUs (AMD EPYC).", "r²SCAN single point with electric field gradients (8 atoms, 2,166 k-points): 38 s on 4 vCPUs (Intel Xeon).", "Together these used 4.4 vCPU-minutes."]}}